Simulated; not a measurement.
{"material": "amorphous SiO₂/largely crystalline HfO₂ with an oxide layer of 50% Gd and 50% Sc, at 3.6×10¹⁴ cations/cm²", "family": "thinner and thicker dipole layers between amorphous silica and largely crystalline hafnia", "design": {"dopant": "Gd", "codopant": "Sc", "share": 50, "cations": 4}, "added_cations_1e14_per_cm2": {"Gd": 1.81, "Sc": 1.81}, "method": "Learned potentials made this structure. NEP89 quenched the two films, and PET-MAD relaxed them, and then, with every mass set to 25 u, melted the middle of the stack at 5000 K, held it at 3200 K for 4.5 ps, cooled it to 1400 K in 9 ps and then to 100 K, and relaxed it. r²SCAN in VASP at 420 eV (PAW, Γ point, dipole correction) then relaxed it for up to 12 steps, towards 0.12 eV/Å. Atoms tagged 0 stayed where the potentials put them, and those tagged 2 moved as one body. A threshold shift is the vacuum step of a blank, which is the same stack with a layer of HfO₂, less this stack's. The learned potential is poor for open 4f shells, so it melted Y in place of Gd, and only the DFT relaxation tells the two apart. There Gd is trivalent, with its 4f electrons held in the core, so their levels are left out of the gap. Our DFT code has no PAW file of Eu, Gd or Yb with 4f in the core, so VASP calculated these cells. The undoped ones are our DFT code's. The blank's layer has as many cations as this one. What HSE06 adds to the blank is taken from a blank with eight. No cell was tested for whether bonds still join the silica to the hafnia.", "check_against_measurements": "At this dose the method failed its check. With La, Al and Y, mean shifts from the blank were 0.165 V off, where predicting no shift gives 0.166, though the three came out in the measured order. From the stack with no layer, which wasn't the check's zero, they were 0.05 V off. The measured values were interpolated or scaled from other doses, and the other elements and quantities are unchecked at this one. Measured with Gd alone, in other stacks: about −0.35 V from a cap of unknown dose, though +0.11 V without the gate's silicon overlayer (Caraveo-Frescas et al., Applied Physics Letters, 2012). Measured with Sc alone, in other stacks: −0.05 V for a whole film of its oxide, with fixed charge taken out (Adachi et al., ECS Transactions 11(4), 157, 2007).", "limits": "There is no silicon channel, gate metal or fixed charge, and the layer was put at the interface by hand. The potentials have no explicit long-range electrostatics. PET-MAD's energies favour large dipoles more than r²SCAN's do, so it probably exaggerates differences between layers. The slab's free faces can set its gap. The melt's height is fixed by an assumed volume for each oxide, which the added thickness mostly repeats.", "note": "This is one small glass. Its step scatters from glass to glass by 0.6 to 1.2 V, depending on the layer, so only the mean of many is a prediction. A state's shares are of its weight inside VASP's PAW spheres, and another division would give other shares.", "zero_of_the_shifts": "The blank only adds HfO₂ to HfO₂, which should shift nothing, yet its vacuum step lies 0.21 ± 0.05 V from that of the stack with no layer, for an unknown cause. So the zero of these shifts is unsure by about that much, and those from the blank were mostly more negative than the measured ones. This layer's mean shift is negative from the blank and positive from the stack with no layer, so the calculation doesn't show which way it moves a threshold.", "threshold_shift_of_all_cells_V": {"mean": -0.132, "standard_error": 0.083, "cells": 128, "mean_from_the_stack_with_no_layer": 0.081}, "r2SCAN": {"vacuum_step_hafnia_less_silica_eV": -0.083, "slab_gap_eV": 3.65, "highest_filled_state_shares": {"O": 0.95, "Si": 0.0, "Hf": 0.05, "Gd": 0.0, "Sc": 0.0}, "lowest_empty_state_shares": {"O": 0.49, "Si": 0.49, "Hf": 0.0, "Gd": 0.01, "Sc": 0.0}, "threshold_shift_V": -1.308, "largest_force_left_eV_per_angstrom": 0.207, "dopants": {"Gd": {"effective_coordination_number": 4.44, "oxygen_bond_angstrom": 2.233, "share_of_its_oxygens_on_Si": 0.6, "share_of_its_oxygens_on_Hf": 0.5}, "Sc": {"effective_coordination_number": 4.87, "oxygen_bond_angstrom": 2.094, "share_of_its_oxygens_on_Si": 0.33, "share_of_its_oxygens_on_Hf": 0.67}}, "Si_O_Si_bridges": 44, "oxygens_on_one_Si": 8, "O_O_bonds": 0}, "structure_from_the_learned_potentials": {"cell_angstrom": [10.5, 10.5, 28.0], "elements": "O O O O O O O O O O Si O O Si O Si O Si Si Si O O Si O Si Si O O O O O O O O O Si Si Si Si O O O O Si Si Si Si O O O O O O Si O Si Si Si O Si Si O O O Si O O O O O O O O O Hf O O Hf O O O O Hf Hf O Hf Hf O O O O O O O Hf Hf Hf O O O Hf O O O O Hf O O O O O Hf Hf O O O O Hf O O O Hf Hf O O Hf Hf O O O Hf O Hf O O Hf Hf O Hf O Hf O O O O O Gd O Sc O O Sc Gd O", "tags": "1111110101100110011011001100011111101000000011001010110101000101010000002122121222221111211211111221122111122212122222112121221122222111112122111111111111", "positions_angstrom": [[0.216, 4.732, 10.549], [3.788, 5.688, 13.196], [9.678, 9.89, 10.974], [1.355, 0.483, 10.1], [1.068, 5.679, 17.404], [1.865, 4.162, 14.425], [4.453, 9.65, 6.815], [8.1, 5.352, 17.324], [8.537, 1.467, 6.366], [8.647, 6.437, 11.241], [1.702, 4.068, 10.139], [7.376, 3.233, 5.053], [0.946, 4.693, 7.055], [3.839, 9.726, 12.913], [5.884, 0.131, 10.65], [6.876, 3.673, 8.977], [5.668, 2.308, 6.578], [6.65, 10.09, 11.967], [1.69, 1.288, 11.49], [7.638, 4.477, 6.094], [7.831, 4.42, 10.066], [6.943, 2.12, 9.44], [7.037, 1.801, 5.839], [3.736, 7.984, 8.874], [1.526, 2.847, 15.381], [10.453, 10.291, 9.6], [4.227, 7.091, 6.467], [0.634, 2.072, 6.647], [2.06, 8.692, 6.948], [7.047, 8.558, 11.596], [2.88, 0.344, 12.198], [2.834, 5.266, 9.551], [7.954, 0.42, 12.498], [1.738, 3.224, 16.983], [1.404, 6.815, 13.749], [10.15, 5.696, 7.079], [7.645, 7.217, 12.307], [1.544, 3.213, 7.384], [5.978, 0.838, 9.226], [6.539, 0.26, 5.462], [0.088, 8.867, 8.781], [5.784, 6.479, 8.444], [7.687, 3.846, 7.592], [4.573, 2.698, 7.704], [4.632, 6.75, 12.229], [4.216, 6.409, 9.274], [0.469, 8.68, 7.199], [9.09, 5.178, 5.954], [4.799, 6.247, 10.741], [5.279, 3.87, 8.619], [3.973, 8.229, 12.19], [10.352, 9.984, 6.423], [2.103, 2.905, 11.307], [9.593, 0.081, 12.48], [9.738, 0.863, 8.554], [2.392, 5.692, 14.222], [5.798, 6.813, 6.837], [9.204, 5.348, 10.126], [4.536, 1.378, 8.66], [9.944, 0.983, 6.953], [3.575, 8.362, 7.285], [6.162, 6.455, 12.804], [6.461, 5.6, 6.008], [0.29, 1.236, 12.363], [6.073, 9.755, 6.678], [3.333, 9.356, 14.411], [9.519, 5.755, 8.572], [6.605, 8.215, 6.526], [3.15, 3.108, 7.044], [6.627, 10.364, 8.094], [1.504, 2.949, 8.972], [10.481, 7.232, 6.682], [4.68, 1.436, 21.129], [8.295, 7.55, 13.697], [1.178, 8.157, 22.519], [1.175, 9.411, 20.936], [8.0, 2.46, 17.073], [6.426, 5.572, 21.418], [4.434, 10.391, 17.21], [1.18, 6.685, 21.131], [6.426, 4.198, 22.889], [8.174, 9.413, 20.936], [9.927, 5.574, 21.419], [4.679, 2.905, 22.52], [5.04, 5.175, 17.184], [1.229, 4.112, 18.782], [9.873, 1.467, 17.151], [9.892, 5.277, 19.287], [8.177, 6.688, 21.129], [3.248, 6.147, 15.555], [6.471, 2.763, 19.043], [1.18, 4.159, 20.939], [7.992, 7.898, 17.346], [6.506, 0.089, 19.036], [2.845, 6.725, 17.61], [1.21, 9.392, 18.763], [2.999, 1.457, 17.42], [2.929, 1.758, 22.946], [2.927, 4.198, 22.897], [9.903, 9.768, 13.845], [8.172, 3.867, 18.753], [9.922, 1.759, 22.946], [2.929, 7.009, 22.947], [6.433, 5.304, 19.321], [10.494, 2.296, 15.408], [6.416, 6.693, 17.811], [1.727, 8.311, 16.988], [6.427, 9.449, 22.894], [8.178, 1.441, 21.12], [4.677, 6.687, 21.127], [1.155, 0.415, 17.346], [9.925, 0.323, 21.42], [4.789, 3.83, 18.779], [6.426, 7.006, 22.946], [9.927, 7.009, 22.945], [4.683, 9.412, 20.934], [4.674, 4.16, 20.938], [2.927, 0.323, 21.419], [6.367, 8.099, 19.228], [10.04, 2.849, 18.627], [1.176, 1.436, 21.136], [4.572, 9.191, 18.91], [4.679, 8.157, 22.518], [9.918, 7.662, 15.815], [2.928, 9.45, 22.888], [8.177, 2.907, 22.515], [6.454, 1.172, 17.306], [4.847, 2.429, 17.126], [8.177, 4.165, 20.933], [6.432, 1.756, 22.943], [8.176, 8.157, 22.52], [9.926, 4.2, 22.89], [6.43, 0.32, 21.418], [2.985, 5.346, 19.177], [2.637, 1.681, 15.336], [9.752, 6.618, 17.516], [8.282, 9.298, 18.833], [8.648, 10.372, 17.086], [1.177, 2.908, 22.523], [2.941, 0.114, 19.255], [2.928, 5.57, 21.423], [9.922, 9.45, 22.891], [9.916, 0.082, 19.313], [3.001, 2.798, 18.999], [2.864, 8.065, 19.19], [6.563, 10.204, 15.758], [1.077, 8.638, 14.844], [5.424, 10.154, 13.076], [8.21, 8.66, 15.355], [4.625, 7.815, 17.367], [6.202, 7.32, 15.549], [4.97, 9.103, 15.698], [5.34, 5.517, 15.052], [10.05, 8.081, 18.853]]}, "structure_after_r2SCAN": {"cell_angstrom": [10.5, 10.5, 28.0], "elements": "O O O O O O O O O O Si O O Si O Si O Si Si Si O O Si O Si Si O O O O O O O O O Si Si Si Si O O O O Si Si Si Si O O O O O O Si O Si Si Si O Si Si O O O Si O O O O O O O O O Hf O O Hf O O O O Hf Hf O Hf Hf O O O O O O O Hf Hf Hf O O O Hf O O O O Hf O O O O O Hf Hf O O O O Hf O O O Hf Hf O O Hf Hf O O O Hf O Hf O O Hf Hf O Hf O Hf O O O O O Gd O Sc O O Sc Gd O", "tags": "1111110101100110011011001100011111101000000011001010110101000101010000002122121222221111211211111221122111122212122222112121221122222111112122111111111111", "positions_angstrom": [[0.28, 4.748, 10.519], [4.127, 6.129, 13.341], [9.856, 9.984, 10.999], [1.493, 0.508, 10.022], [1.687, 6.475, 17.427], [2.106, 4.959, 14.594], [4.453, 9.65, 6.815], [8.729, 6.256, 17.363], [8.537, 1.467, 6.366], [8.77, 6.522, 11.156], [1.773, 4.116, 10.1], [7.376, 3.233, 5.053], [0.946, 4.693, 7.055], [4.162, 10.037, 12.904], [5.941, 0.156, 10.657], [6.876, 3.673, 8.977], [5.668, 2.308, 6.578], [6.899, 10.334, 11.929], [1.897, 1.384, 11.371], [7.638, 4.477, 6.094], [7.853, 4.435, 10.058], [6.951, 2.119, 9.412], [7.037, 1.801, 5.839], [3.736, 7.984, 8.874], [1.968, 3.554, 15.443], [10.553, 10.323, 9.581], [4.227, 7.091, 6.467], [0.634, 2.072, 6.647], [2.06, 8.692, 6.948], [7.408, 8.827, 11.64], [3.128, 0.535, 12.102], [2.904, 5.294, 9.512], [8.161, 0.79, 12.302], [2.05, 3.871, 17.076], [1.944, 7.616, 13.837], [10.15, 5.696, 7.079], [7.951, 7.417, 12.272], [1.544, 3.213, 7.384], [5.978, 0.838, 9.226], [6.539, 0.26, 5.462], [0.088, 8.867, 8.781], [5.784, 6.479, 8.444], [7.687, 3.846, 7.592], [4.573, 2.698, 7.704], [4.897, 7.046, 12.226], [4.234, 6.436, 9.307], [0.469, 8.68, 7.199], [9.09, 5.178, 5.954], [4.794, 6.4, 10.789], [5.279, 3.87, 8.619], [4.332, 8.558, 12.2], [10.352, 9.984, 6.423], [2.312, 2.995, 11.214], [9.76, 0.336, 12.408], [9.738, 0.863, 8.554], [2.794, 6.41, 14.381], [5.798, 6.813, 6.837], [9.249, 5.351, 10.12], [4.536, 1.378, 8.66], [9.944, 0.983, 6.953], [3.575, 8.362, 7.285], [6.447, 6.745, 12.705], [6.461, 5.6, 6.008], [0.513, 1.398, 12.256], [6.073, 9.755, 6.678], [3.734, 9.905, 14.451], [9.519, 5.755, 8.572], [6.605, 8.215, 6.526], [3.15, 3.108, 7.044], [6.627, 10.364, 8.094], [1.504, 2.949, 8.972], [10.481, 7.232, 6.682], [5.319, 2.391, 21.105], [8.712, 7.623, 13.627], [1.816, 9.112, 22.495], [1.814, 10.366, 20.912], [8.65, 3.363, 17.145], [7.065, 6.528, 21.395], [5.004, 11.231, 17.165], [1.819, 7.641, 21.107], [7.065, 5.153, 22.865], [8.813, 10.368, 20.912], [10.566, 6.53, 21.395], [5.318, 3.861, 22.497], [5.643, 6.034, 17.25], [1.829, 4.976, 18.807], [10.505, 2.321, 17.346], [10.52, 6.218, 19.293], [8.816, 7.644, 21.105], [3.755, 6.845, 15.65], [7.108, 3.686, 19.102], [1.819, 5.115, 20.915], [8.605, 8.778, 17.298], [7.065, 0.993, 19.03], [3.433, 7.59, 17.653], [1.82, 10.27, 18.776], [3.642, 2.326, 17.434], [3.568, 2.713, 22.922], [3.566, 5.154, 22.873], [9.978, 10.131, 13.836], [8.78, 4.774, 18.784], [10.561, 2.714, 22.922], [3.568, 7.965, 22.923], [7.056, 6.237, 19.32], [11.029, 2.813, 15.403], [7.031, 7.573, 17.789], [2.14, 9.04, 17.039], [7.066, 10.405, 22.87], [8.817, 2.396, 21.096], [5.316, 7.643, 21.103], [1.795, 1.19, 17.322], [10.564, 1.278, 21.396], [5.443, 4.702, 18.814], [7.065, 7.962, 22.922], [10.566, 7.964, 22.921], [5.322, 10.367, 20.91], [5.313, 5.116, 20.914], [3.566, 1.279, 21.395], [6.993, 9.009, 19.177], [10.612, 3.758, 18.786], [1.815, 2.391, 21.112], [5.198, 10.092, 18.887], [5.318, 9.112, 22.495], [10.412, 8.221, 15.71], [3.566, 10.405, 22.864], [8.816, 3.862, 22.491], [7.155, 1.984, 17.265], [5.505, 3.266, 17.162], [8.816, 5.12, 20.909], [7.071, 2.711, 22.92], [8.815, 9.113, 22.496], [10.565, 5.156, 22.866], [7.068, 1.276, 21.394], [3.589, 6.264, 19.197], [3.285, 2.614, 15.373], [10.393, 7.487, 17.569], [8.867, 10.167, 18.819], [9.11, 11.385, 17.239], [1.816, 3.864, 22.499], [3.58, 1.042, 19.241], [3.567, 6.526, 21.4], [10.561, 10.406, 22.867], [10.574, 1.015, 19.284], [3.621, 3.737, 18.937], [3.477, 8.993, 19.16], [7.139, 10.993, 15.726], [1.49, 9.445, 14.923], [5.759, 10.476, 13.112], [8.652, 8.997, 15.136], [5.217, 8.663, 17.361], [6.727, 8.059, 15.484], [5.526, 9.939, 15.646], [5.825, 6.153, 15.113], [10.623, 9.012, 18.851]]}, "run_times": ["melt and quench of 2 cells with the learned potential PET-MAD, 64 runs (154 atoms): 2,725 to 5,747 s each on 4 vCPUs (AMD EPYC, Intel Xeon).", "r²SCAN relaxation in VASP, 128 runs (154 atoms): 889 to 4,118 s each on 16 vCPUs (AMD EPYC, Intel Xeon).", "HSE06 single point in VASP, 4 runs (154 atoms): 1,072 to 1,148 s each on 16 vCPUs (AMD EPYC, Intel Xeon)."]}